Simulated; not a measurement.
{"formula": "Sn2P2Se6", "space_group": "Pc", "property": "orbital make-up of the electronic states", "method": {"name": "r²SCAN+rVV10, with Löwdin's projections of the states", "program": "our DFT code", "known_error": "In our tests on 61 crystals, our DFT code and VASP agreed within 0.05 eV on a centre and 1 point on a share nine times in ten, but another choice of orbitals often changes a share by 10 to 60% of itself, and typically moves a centre by 0.1 eV, or by 0.3 for an early metal's d and 0.7 for a metal's p."}, "notes": ["Our DFT code projects the states on free atoms' orbitals, made orthogonal by Löwdin's method, and our own script averages over energy, so counts and shares are approximate.", "A shell's centre is the mean energy of the middle 80% of its filled states, over all its element's atoms, and its marks are the means around their 10% and 90% points. Its count includes its share of the bonds, so a formally empty shell has one too.", "Energies are from the valence-band top, and states are counted down to −17 eV. A shell may have gaps between its marks, so its centre is a mean and needn't be a level. Weight in a distant band can pull a mark far out, and the centre too.", "The shares of the highest filled and the lowest empty state are means over any states that are degenerate with them. Those within 0.3 eV can differ, since a flatter band nearby can outweigh that state.", "The rest of the states lies in shells that aren't named, such as most elements' outer s, or in no orbital, as between the atoms.", "These states are calculated without spin–orbit coupling, which would split Se 4p and Sn 5p.", "The remaining notes are on the crystal's structure and ground state.", "The gap in r²SCAN+rVV10 is typically 20 to 30% too narrow, by our tests."], "values": {"filled_shells": {"Sn 5s": {"electrons_per_atom": 1.9, "centre_eV": -5.36, "lower_mark_eV": -7.9, "upper_mark_eV": -0.5}, "Sn 5p": {"electrons_per_atom": 1.7, "centre_eV": null, "lower_mark_eV": null, "upper_mark_eV": -1.2}, "P 3p": {"electrons_per_atom": 3.0, "centre_eV": null, "lower_mark_eV": null, "upper_mark_eV": -2.9}, "Se 4p": {"electrons_per_atom": 4.4, "centre_eV": -2.58, "lower_mark_eV": -6.3, "upper_mark_eV": -0.6}}, "shares_within_0.3_eV_of_the_valence_band_top_percent": {"Se 4p": 73, "Sn 5s": 17, "Sn 5p": 5, "P 3p": 1, "the rest": 4}, "shares_within_0.3_eV_of_the_conduction_band_bottom_percent": {"Sn 5p": 36, "Se 4p": 32, "P 3p": 10, "Sn 5s": 1, "the rest": 22}, "shares_of_the_highest_filled_state_percent": {"Se 4p": 69, "Sn 5s": 23, "Sn 5p": 4, "P 3p": 1, "the rest": 3}, "shares_of_the_lowest_empty_state_percent": {"Sn 5p": 40, "Se 4p": 31, "P 3p": 7, "the rest": 22}}, "structure": {"cell": {"a": 6.867, "b": 7.735, "c": 11.946, "beta": 124.34}, "sites": [["Sn", "2a", 0, 0.119, 0], ["Sn", "2a", 0.4584, 0.3644, 0.5079], ["P", "2a", 0.0752, 0.3597, 0.6459], ["P", "2a", 0.3231, 0.1463, 0.7748], ["Se", "2a", 0.094, 0.0602, 0.2617], ["Se", "2a", 0.3137, 0.4429, 0.1558], ["Se", "2a", 0.481, 0.0552, 0.6674], ["Se", "2a", 0.5696, 0.2519, 0.9772], ["Se", "2a", 0.8276, 0.2421, 0.4472], ["Se", "2a", 0.9042, 0.4529, 0.7437]], "relaxed_in": "r²SCAN+rVV10", "starting_structure": "a calculated one from the Materials Project"}, "ground_state": {"method": "r²SCAN+rVV10", "program": "our DFT code", "energy_above_hull_meV_per_atom": 10, "magnetic_order": "none"}, "notes_on_the_results": {"notes": ["Part of Sn 5p lies far down, among the s bands, which pull its lower mark down to −11.7 eV, and can pull its centre too, which comes out at −3.53 eV, so neither is given as a value.", "Part of P 3p lies far down, among the s bands, which pull its lower mark down to −13.3 eV, and can pull its centre too, which comes out at −6.66 eV, so neither is given as a value."]}, "run_times": {"this_property": ["Our DFT code, r²SCAN+rVV10 single point with density of states (20 atoms, 48 k-points, 336-point k-mesh for the density of states): 1.9 min on 16 vCPUs (AMD EPYC)."]}}